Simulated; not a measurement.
{"step": "CH3CH2I* → C2H5* + I*", "face": "Pt(111)", "about": "Part of a network of reactions for the thermal atomic layer deposition of Pt on itself. The slab was cut from the crystal at rev-vdW-DF2's lattice (a = 3.954 Å), and is 6.8 Å thick, with its lowest 50% of atoms held. In rev-vdW-DF2's tests of this slab with Cl, CO and an adatom, a finer k-mesh than the energies' moved an energy of adsorption by up to 0.02 eV (1.5%), a wider cell (where the site was the same) by 0.03 eV (1.7%), and more held layers by 0.04 eV (2.7%), where the percentages are of those energies' mean size.", "method": "Plane-wave PAW DFT in our DFT code. rev-vdW-DF2 made the structures and vibrations, from starts that learned potentials proposed, and r²SCAN+rVV10, optB88-vdW and RPBE are single points on those structures. optB88-vdW is close kin to rev-vdW-DF2, so their agreement shows little, and RPBE has no dispersion, so it binds large fragments too weakly. A star marks what is adsorbed. Each fragment is alone in its cell on a clean face, where a film that grows is crowded and rough. Energies are electronic, with no zero-point energy unless they say so. The slab is Pt76, with its lowest 38 atoms held, in a cell of 1.29 nm² by 25 Å, with a dipole correction. Its k-mesh is 2×2 shifted for structures and 3×3 shifted for energies, which are extrapolated from a Gaussian smearing of 0.2 eV. Each energy had a search for lower electronic states. rev-vdW-DF2's also tested for a magnet, and the other methods have spin only where it found one. Wavenumbers are with the slab held still, so by the reduced mass the stretch of a bond to one of its atoms is too low, by up to about half where that atom is much the lighter. Reactants and products are each at their lowest found, and apart, from runs that aren't among those timed here. Free molecules and solids were relaxed in rev-vdW-DF2 too, in cells and meshes of their own, and each method has one cutoff for them and the slab. Atoms count as bonded within 1.22 times the sum of their covalent radii plus 0.1 Å, and hollows of different stacking aren't told apart.", "search": "The learned potential PET-MAD began 18 scans and 40 guesses with the bonds half made, and refined the lowest, which it also tried at 24 other places. Another learned potential climbed from 32 copies of the lowest tops. DFT tried 4 of the lowest paths, and a lower one may exist. Moves between sites and conformers are taken to be faster than the step. One calculator jumped between all these structures, which is the likely cause of any warning on its trajectory's energy.", "known_errors": ["Against 15 barriers of small molecules on Ru, Rh, Ir and NiAl, derived from measurements (three are those of functionals that match molecular beams, one of them RPBE), the mean absolute error was 0.41 eV (46% of the mean size) in rev-vdW-DF2, 0.50 (55%) in r²SCAN+rVV10, 0.35 (39%) in optB88-vdW and 0.16 (18%) in RPBE. On average rev-vdW-DF2 put the 7 from the gas 0.56 eV (77%) too low, the 5 splittings on the surface 0.29 eV (31%) too low and the 3 recombinations 0.28 eV (22%) too high. In rev-vdW-DF2, 29 differences between them of over 0.2 eV (0.87 on average) were 58% off, and 86% had the right sign. So rev-vdW-DF2 missed our pass mark (0.2 eV and 25%, with differences under 50% off and 85% right in sign). RPBE met it. Trends between faces are barely tested. No measured case had a halogen, a precursor or a large ligand, or was on Mo or a silicide.", "A random 162 steps were searched again on PET-MAD alone, about three times as hard and from another seed. In rev-vdW-DF2 its top was over 0.1 eV lower (about 14% of a typical barrier) in 24, and that much higher in 11. Only 10 of the lower ones were converged saddles that lead to the products, and those were at most 0.5 eV lower.", "As a test of the program alone, VASP made r²SCAN+rVV10 single points on the same structures for 1099 steps of smaller fragments without spin. Its barriers differed from our DFT code's by a mean 0.004 eV (0.6% of their mean size), and by at most 0.03."], "outcome": "The top is a saddle that was converged on DFT's forces, with a negative curvature along its mode. DFT relaxations from its two sides gave the structures before and after it. Those could stop at 0.05 eV/Å, so either may be a shelf and no true minimum.", "top_above_the_reactants_eV": {"rev-vdW-DF2": 0.26, "r²SCAN+rVV10": 0.25, "optB88-vdW": 0.29, "RPBE": 0.34, "range": "0.09 eV, 32% of their mean size (0.04 eV without RPBE)"}, "top_above_the_free_molecule_eV": {"rev-vdW-DF2": -0.95, "r²SCAN+rVV10": -1.23, "optB88-vdW": -0.9, "RPBE": 0.19, "range": "1.42 eV, 174% of their mean size (0.33 eV without RPBE)", "signs": "differ, but only by RPBE's"}, "reaction_energy_eV": {"rev-vdW-DF2": -1.19, "r²SCAN+rVV10": -1.41, "optB88-vdW": -1.17, "RPBE": -1.0, "range": "0.41 eV, 34% of their mean size (0.24 eV without RPBE)", "signs": "agree"}, "rates": {"about": "By transition-state theory, at kT/h over the highest in free energy of the top and the two sides, with no tunnelling, diffusion or count of equivalent paths. Where two fragments meet, a constant is per site, and is to be multiplied by both coverages. The adsorbate's atoms vibrate harmonically on a rigid slab, with imaginary modes and those under 50 cm⁻¹ raised to that, which understates the entropy of what is loosely bound.", "°C": [200, 300, 400], "forward": {"rev-vdW-DF2_zero_point_change_to_the_top_eV": -0.13, "rev-vdW-DF2_prefactor_over_the_top_at_300_°C_per_s": "2.4e+12", "log10_rate_constant_per_s": {"rev-vdW-DF2": [11.0, 11.2, 11.4], "r²SCAN+rVV10": [11.1, 11.3, 11.5], "optB88-vdW": [10.6, 11.0, 11.2], "RPBE": [10.0, 10.5, 10.8], "range": [1.1, 0.8, 0.7], "range_without_RPBE": [0.5, 0.3, 0.3]}}, "backward": {"rev-vdW-DF2_zero_point_change_to_the_top_eV": -0.12, "rev-vdW-DF2_prefactor_over_the_top_at_300_°C_per_s": "5.7e+12", "log10_rate_constant_per_s": {"rev-vdW-DF2": [-1.4, 1.1, 2.9], "r²SCAN+rVV10": [-3.6, -0.7, 1.3], "optB88-vdW": [-1.5, 1.1, 2.8], "RPBE": [-0.3, 2.1, 3.7], "range": [3.3, 2.8, 2.4], "range_without_RPBE": [2.2, 1.8, 1.6]}}, "from_the_gas": {"about": "Of an ideal gas that is trapped at every collision, and then either leaves or takes this step, on 15 sites a nm².", "collisions_per_site_and_s_at_10_Pa": [6500.0, 5900.0, 5400.0], "log10_chance_per_collision": {"rev-vdW-DF2": [0.0, 0.0, 0.0], "r²SCAN+rVV10": [0.0, 0.0, 0.0], "optB88-vdW": [0.0, 0.0, 0.0], "RPBE": [-5.1, -4.8, -4.5], "range": [5.1, 4.8, 4.5], "range_without_RPBE": [0.0, 0.0, 0.0]}}}, "in_rev-vdW-DF2": {"apart": {"CH3CH2I*": "I to 3 Pt", "C2H5*": "C to 1 Pt", "I*": "I to 3 Pt"}, "along_the_path": {"before": {"eV_against_the_top_on_the_structures_mesh": -0.26, "parting_C5–I8_Å": 2.27, "bonded": "I to 3 Pt"}, "top": {"eV_against_the_top_on_the_structures_mesh": 0.0, "parting_C5–I8_Å": 2.74, "bonded": "H to 1 Pt; I to 3 Pt"}, "after": {"eV_against_the_top_on_the_structures_mesh": -0.38, "parting_C5–I8_Å": 4.05, "bonded": "H to 1 Pt; I to 3 Pt"}}, "at_the_top": {"bonds_to_the_slab_Å": {"H2–Pt(s)": [1.86], "I8–Pt(s)": [2.69, 2.7, 2.76]}, "own_bonds_Å": {"C1–H2": 1.23, "C1–H3": 1.1, "C1–H4": 1.1, "C1–C5": 1.43, "C5–H6": 1.09, "C5–H7": 1.09}, "bader_charge_e": 0.38, "bader_charges_e": {"C1": -0.03, "H2": 0.07, "H3": 0.05, "H4": 0.05, "C5": -0.08, "H6": 0.05, "H7": 0.05, "I8": 0.2}, "work_function_eV": {"clean": 5.95, "with_it": 4.92}, "d_band_centre_of_the_bonded_atoms_when_clean_eV": -2.18, "largest_move_of_a_slab_atom_Å": 0.13, "wavenumbers_cm-1": "138i 35 63 68 84 115 212 291 316 622 726 845 923 983 1122 1160 1265 1403 1453 1672 2986 3054 3064 3148", "structure_Å": "C1 0.00 0.00 3.10; H2 -0.08 -0.18 1.89; H3 1.08 0.17 3.20; H4 -0.59 0.92 3.19; C5 -0.51 -1.12 3.82; H6 -1.52 -1.10 4.23; H7 0.17 -1.85 4.26; I8 -1.35 -3.10 2.12; Pt(s) -0.06 -0.13 0.03; Pt(s) -2.05 -4.73 0.01; Pt(s) -2.41 -1.76 0.03; Pt(s) 0.35 -2.96 0.03"}}, "notes": ["Past the top further bonds part, to give C2H4* + H* + I*, so the path doesn't end at the equation's products, and any backward rate follows only from detailed balance.", "No barrier was sought between the gas and its adsorbed state."], "run_times": ["a search for a fragment's poses with the learned potential PET-MAD (84 atoms): 517 s on 16 vCPUs (AMD EPYC).", "a search for a step's saddles with the learned potential PET-MAD (84 atoms): 1,042 s on 16 vCPUs (AMD EPYC).", "rev-vdW-DF2 search for a saddle and its ends in our DFT code, with the learned potential PET-MAD choosing the steps, 2 runs (84 atoms): 1,476 to 1,501 s each on 16 vCPUs (AMD EPYC, Intel Xeon).", "rev-vdW-DF2 relaxation of a slab in our DFT code (76 atoms): 85 s on 16 vCPUs (Intel Xeon).", "rev-vdW-DF2 single point on a slab in our DFT code, with a search for lower electronic states, 3 runs (76 to 84 atoms): 26 to 482 s each on 16 vCPUs (AMD EPYC).", "r²SCAN+rVV10 single point on a slab in our DFT code, with a search for lower electronic states, 2 runs (76 to 84 atoms): 201 to 253 s each on 16 vCPUs (AMD EPYC).", "optB88-vdW single point on a slab in our DFT code, with a search for lower electronic states, 2 runs (76 to 84 atoms): 97 to 106 s each on 16 vCPUs (AMD EPYC).", "RPBE single point on a slab in our DFT code, with a search for lower electronic states, 2 runs (76 to 84 atoms): 88 to 138 s each on 16 vCPUs (Intel Xeon).", "searches for saddles and their ends with a learned potential, and not DFT (84 atoms): 36 s on one shared H100.", "rev-vdW-DF2 force constants of an adsorbate by finite differences in our DFT code, 2 runs (84 atoms): 599 to 1,113 s each on 16 vCPUs (AMD EPYC, Intel Xeon)."]}